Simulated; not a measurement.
{"formula": "Sr3Al3NbSi2O14", "space_group": "P321", "property": "elastic stiffness", "method": {"name": "r²SCAN, from the stresses under strains of about 1% with the atoms relaxed, at 0 K", "program": "dft", "known_error": "In our tests of r²SCAN on semiconductors and insulators without moments, the bulk modulus was typically 6% from the measured one (167 crystals), and the shear modulus 4%, mostly too high (57)."}, "notes": ["The constants are the independent ones, in Voigt's notation, with x along a and y in the plane of a and b.", "The first three moduli are a polycrystal's, as Hill's means of Reuss's and Voigt's bounds, and they give the sound speeds and the Debye temperature. The hydrostatic bulk modulus is a single crystal's, in the limit of zero pressure. The minimum conductivity is Cahill's estimate of what vibrations alone would carry in the same solid fully disordered, at high temperature, and isn't the crystal's.", "An elastically stable crystal can still have unstable vibrations.", "The remaining notes are on the crystal's structure and ground state.", "In a wide-gap oxide of Ti, V, Nb, Ta, Mo or W, the gap in r²SCAN is typically 0 to 15% below the measured edge of absorption, by our tests."], "values": {"bulk_modulus_GPa": 107, "shear_modulus_GPa": 56.2, "young_modulus_GPa": 143, "poisson_ratio": 0.28, "elastically_stable": true, "elastic_constants_GPa": {"C11": 165, "C12": 65.1, "C13": 75.6, "C33": 207, "C44": 63.7, "C14": -4.7}, "density_g_per_cm3": 4.05, "hydrostatic_bulk_modulus_GPa": 106, "bulk_modulus_bounds_GPa": [106, 108], "shear_modulus_bounds_GPa": [55.6, 56.8], "universal_anisotropy_index": 0.13, "bulk_over_shear_modulus": 1.9, "young_moduli_along_x_y_z_GPa": [126, 126, 158], "linear_compressibilities_along_x_y_z_per_TPa": [3.64, 3.64, 2.17], "longitudinal_sound_speed_km_per_s": 6.7, "transverse_sound_speed_km_per_s": 3.72, "mean_sound_speed_km_per_s": 4.15, "debye_temperature_K": 528, "minimum_lattice_thermal_conductivity_W_per_m_K": 1.4}, "structure": {"cell": {"a": 8.229, "c": 5.009}, "sites": [["Sr", "3e", 0.426, 0, 0], ["Al", "3f", 0.7421, 0, 0.5], ["Nb", "1a", 0, 0, 0], ["Si", "2d", "1/3", "2/3", 0.4708], ["O", "2d", "1/3", "2/3", 0.7897], ["O", "6g", 0.1026, 0.2231, 0.7632], ["O", "6g", 0.1649, 0.6938, 0.3412]], "relaxed_in": "r²SCAN", "starting_structure": "a calculated one from the Materials Cloud three-dimensional crystals database, as copied in the data set Massive Atomic Diversity"}, "ground_state": {"method": "r²SCAN", "program": "dft", "energy_above_hull_meV_per_atom": 0, "magnetic_order": "none"}, "run_times": {"this_property": ["r²SCAN relaxation in a fixed cell for the elastic constants, 5 runs (23 atoms, 72 k-points): from 10 s (2 steps) to 29 s (6 steps) on 16 vCPUs (AMD EPYC), summing to 1.9 min."]}}